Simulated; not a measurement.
{"title": "The resistivity that dilute F adds to Ru2Al3", "method": "Plane-wave PAW DFT in our DFT code, at 570 eV with a Fermi–Dirac smearing of 0.1 eV. In a small cell of 80 sites, r²SCAN relaxed each defect from one or more shaken starts with no symmetry, and the lowest end was searched for lower electronic and magnetic states in each functional but LAK, which is run without spin, and only where r²SCAN finds no moment. A moment that gains under 0.01 eV is dropped. That form, and up to two within 0.2 eV of it, were then relaxed with their symmetry held in a large cell of 245 sites at the crystal's own lattice, which chose between them. The resistivity is that of a lone defect in the infinite metal, to all orders in the large cell's self-consistent potential (on 3×3×3 k-points), and is averaged over its equivalent sites and orientations. One at.% is one defect for each 100 of the crystal's atoms. At the Al site 2a, a separate search in that small cell began with the guest in holes beside the empty site, or in the place of an unlike neighbour that had moved onto it. A few of its lowest new ends were further starts, and were ranked in the large cell too. One is taken if it's lower by about 0.02 eV or more. At the Al site 2a, a lower form of another sort, with the guest well off that site or a host atom off its own, is given separately, as a pair. Its gain is from the final runs, while the energies of the next lowest ends are the relaxations', so the two can differ. PBEsol, RPBE and LAK take the same structure, scaled to their own volume of the crystal. It's the cold, dilute limit, with no phonons, clusters or Kondo effect, and with no spin–orbit coupling unless that is named.", "our tests": "In our r²SCAN tests on about ten symmetric defects in six good metals, a denser mesh or a smearing of 0.04 eV changed the resistivity by at most 2%, and a cell of half the size by at most 4% (or 5% for one very weak scatterer). On 28 impurities' places, about twice as many fresh starts of the same kinds found nothing lower by more than about 0.01 eV, but other kinds of start often did. The functionals' spread is no bound on the error. For about 270 defects that have a moment in a nonmagnetic host, a smearing of 0.03 eV in the final runs changed the values by a median 1.5%, but about one value in eight by over 10%. Every guest between the sites also had a separate search, which began with it in a host atom's place. That found a lower form for about one in twelve, all in compounds, and their records give that form or tell of it. About half of all the guests between the sites also had a wider search in VASP, which led to a form lower than ours for about 4% of them, so some of the rest probably have one too. Where H, B, C, N, O, F, P, S, Cl or Ar stands for a host atom, it was also searched from farther off that site. That found a lower form or pair at about one site in five, as their records say. Other guests had that search only in a few roomy hosts. About 600 of the searched sites also had a wider search in VASP, which led to a still lower form or pair at about 4% of them, so some of the rest probably have one too.", "lab check": "This method passed its lab check on elemental metals. The main method differed from the measured residual resistivities of 67 solutes and vacancies, in 12 elemental metals, by 30% on average, where our limit for passing is 35%. The 6 vacancies were off by a factor of 1.6 on average (5 too high), and the 12 solutes in cobalt by a factor of 1.6 on average (11 too low). The worst was a magnetic solute, too low by a factor of 4.9 in r²SCAN, but within a quarter in three other functionals. The main method differed from 6 less certain values, among them Ru's only two, by a factor of 2.3 on average. We found no measurement for Rh, Ir or a compound.", "host": {"formula": "Ru2Al3", "structure": "Os2Al3 type", "space group": "I4/mmm (139)", "a, b and c in r²SCAN, Å": [3.077, 3.077, 14.289]}, "defects": [{"defect": "F between the sites", "the added resistivity in the dilute limit, in µΩ·cm per at.%, as a mean over directions": {"r²SCAN": 41.9, "PBEsol": 42.0, "RPBE": 42.6, "LAK": 42.8}, "the methods' range, as % of their mean": 2, "that resistivity along each axis, in r²SCAN": {"a": 21.7, "c": 82.3}, "that resistivity from the small cell, in r²SCAN": {"relaxed": 43.3}, "the relaxed defect, in r²SCAN": {"nearest atoms' distances from it, Å (and those of their sites in the perfect crystal)": ["1 Al at 1.71 (1.26)", "2 Al at 2.08 (1.99)", "1 Ru at 2.11 (1.68)"], "largest move of a host atom, Å": 0.46, "swelling of the crystal at a fixed number of sites, Å³, from the stress": 12.7}, "search": {"starts": 7, "of which ended in this form": 3, "next lowest ends, in r²SCAN": [{"eV higher, in the small cell": 0.75, "nearest atoms": {"Al": 2, "Ru": 4}, "shortest distance, Å": 1.89}]}}, {"defect": "F bound to a vacancy on the Al site 2a", "the added resistivity in the dilute limit, in µΩ·cm per at.%, as a mean over directions": {"r²SCAN": 65.6, "PBEsol": 66.9, "RPBE": 67.7, "LAK": 66.2}, "the methods' range, as % of their mean": 3, "that resistivity along each axis, in r²SCAN": {"a": 40.7, "c": 116.0}, "that resistivity from the small cell, in r²SCAN": {"relaxed": 65.2, "with the host's atoms left on their sites": 69.2}, "the relaxed defect, in r²SCAN": {"nearest atoms' distances from it, Å (and those of their sites in the perfect crystal)": ["1 Al at 1.89 (1.64)", "4 Ru at 2.25 (2.16)"], "largest move of a host atom, Å": 0.26, "distance from the site's middle, Å": 1.44, "swelling of the crystal at a fixed number of sites, Å³, from the stress": 4.6, "Bader charge, e": -0.84, "host atoms' median Bader charges, e": {"Ru": -2.96}}, "search": {"starts": 6, "of which ended in this form": 5, "next lowest ends, in r²SCAN": [{"eV higher, in the small cell": 0.56, "nearest atoms": {"Al": 1, "Ru": 4}, "shortest distance, Å": 2.2}]}, "doubts": ["Some of these results are doubtful; see the notes after them."], "notes_on_the_results": {"doubts": ["In r²SCAN it's only metastable, since the same atoms are 1.78 eV lower as a pair: F at a vacancy of Ru, near Ru on the Al site 2a."]}}, {"defect": "F bound to a vacancy on the Al site 4e", "the added resistivity in the dilute limit, in µΩ·cm per at.%, as a mean over directions": {"r²SCAN": 48.5, "PBEsol": 45.5, "RPBE": 46.5, "LAK": 51.3}, "the methods' range, as % of their mean": 12, "that resistivity along each axis, in r²SCAN": {"a": 20.3, "c": 105.0}, "that resistivity from the small cell, in r²SCAN": {"relaxed": 49.2, "with the host's atoms left on their sites": 42.8}, "the relaxed defect, in r²SCAN": {"nearest atoms' distances from it, Å (and those of their sites in the perfect crystal)": ["2 Al at 2.02 (2.08)", "1 Ru at 2.21 (2.02)", "2 Al at 2.52 (2.53)"], "largest move of a host atom, Å": 0.2, "distance from the site's middle, Å": 0.93, "swelling of the crystal at a fixed number of sites, Å³, from the stress": -1.0, "Bader charge, e": -0.93, "host atoms' median Bader charges, e": {"Ru": -2.96}}, "search": {"starts": 6, "of which ended in this form": 6}}, {"defect": "F bound to a vacancy on the Ru site", "the added resistivity in the dilute limit, in µΩ·cm per at.%, as a mean over directions": {"r²SCAN": 39.6, "PBEsol": 36.5, "RPBE": 37.7, "LAK": 42.7}, "the methods' range, as % of their mean": 16, "that resistivity along each axis, in r²SCAN": {"a": 31.9, "c": 55.0}, "that resistivity from the small cell, in r²SCAN": {"relaxed": 37.8, "with the host's atoms left on their sites": 33.8}, "the relaxed defect, in r²SCAN": {"nearest atoms' distances from it, Å (and those of their sites in the perfect crystal)": ["1 Al at 1.81 (1.56)", "4 Al at 2.23 (2.18)"], "largest move of a host atom, Å": 0.25, "distance from the site's middle, Å": 1.3, "swelling of the crystal at a fixed number of sites, Å³, from the stress": 4.3, "Bader charge, e": -1.09, "host atoms' median Bader charges, e": {"Ru": -2.96}}, "search": {"starts": 6, "of which ended in this form": 4, "next lowest ends, in r²SCAN": [{"eV higher, in the small cell": 1.33, "nearest atoms": {"Al": 2, "Ru": 1}, "shortest distance, Å": 1.95}]}}], "lower pairs": [{"defect": "F at a vacancy of Ru, near Ru on the Al site 2a", "the added resistivity in the dilute limit, in µΩ·cm per at.%, as a mean over directions": {"r²SCAN": 81.8, "PBEsol": 88.4, "RPBE": 87.1}, "its energy less that of F bound to a vacancy on the Al site 2a, which has the same atoms, eV": {"r²SCAN": -1.78, "PBEsol": -1.91, "RPBE": -1.72}, "that resistivity along each axis, in r²SCAN": {"a": 58.7, "c": 128.0}, "that resistivity from the small cell, in r²SCAN": {"relaxed": 81.2}, "the cell's moment, μB": {"r²SCAN": 1.86, "PBEsol": 1.14, "RPBE": 1.48}, "the relaxed defect, in r²SCAN": {"nearest atoms' distances from it, Å (and those of their sites in the perfect crystal)": ["1 Al at 1.81 (1.55)", "1 Al at 2.20 (2.17)", "3 Al at 2.23 (2.18)"], "largest move of a host atom, Å": 2.56, "distance from the site's middle, Å": 3.56, "its distance from the nearest site, which is Ru's, Å": 1.31, "host atoms that moved over 1 Å": ["Ru by 2.56 Å, to 0.09 Å from the nearest site, which is Al's"], "swelling of the crystal at a fixed number of sites, Å³, from the stress": 5.2, "Bader charge, e": -1.09, "host atoms' median Bader charges, e": {"Ru": -2.96}}, "search": {"starts": 7, "of which ended in this form": 1, "next lowest ends, in r²SCAN": [{"eV higher, in the large cell": 1.75, "nearest atoms": {"Al": 1, "Ru": 4}, "shortest distance, Å": 1.89}]}, "doubts": ["Some of these results are doubtful; see the notes after them."], "notes_on_the_results": {"doubts": ["In r²SCAN the pair is hardly bound, if at all, as its energy is +0.04 eV against two separate defects, F bound to a vacancy on the Ru site and Ru on the Al site 2a."]}}], "where it sits": {"about": "Each place's energy over the lowest one's, in eV, with any host atom that it replaces returned to the crystal. Vibrations are left out, and this doesn't say how much dissolves. Those of the lower pairs that have a displaced host atom are left out of all this, and can be the lowest near a bound. The energies depend on the host's chemical potentials, and are given at the two outer bounds, where one of its own point defects costs nothing. A compound that forms a second phase first can stop an eV or more short of either. A functional is left out if those defects lack it, or if in it they would form by themselves. A place that is lowest at both bounds is lowest at any composition, and otherwise these don't settle it.", "at the bound that is rich in Ru": {"between the sites": {"r²SCAN": 0.0, "PBEsol": 0.09, "RPBE": 0.18}, "bound to a vacancy on the Al site 2a": {"r²SCAN": 1.92, "PBEsol": 2.15, "RPBE": 1.94}, "bound to a vacancy on the Al site 4e": {"r²SCAN": 0.05, "PBEsol": 0.0, "RPBE": 0.0}, "bound to a vacancy on the Ru site": {"r²SCAN": 0.09, "PBEsol": 0.28, "RPBE": 0.23}}, "at the bound that is rich in Al": {"between the sites": {"r²SCAN": 2.04, "PBEsol": 1.99, "RPBE": 2.03}, "bound to a vacancy on the Al site 2a": {"r²SCAN": 5.38, "PBEsol": 5.51, "RPBE": 5.17}, "bound to a vacancy on the Al site 4e": {"r²SCAN": 3.51, "PBEsol": 3.36, "RPBE": 3.23}, "bound to a vacancy on the Ru site": {"r²SCAN": 0.0, "PBEsol": 0.0, "RPBE": 0.0}}, "halfway between those": {"between the sites": {"r²SCAN": 0.97, "PBEsol": 0.9, "RPBE": 0.99}, "bound to a vacancy on the Al site 2a": {"r²SCAN": 3.6, "PBEsol": 3.69, "RPBE": 3.44}, "bound to a vacancy on the Al site 4e": {"r²SCAN": 1.73, "PBEsol": 1.54, "RPBE": 1.5}, "bound to a vacancy on the Ru site": {"r²SCAN": 0.0, "PBEsol": 0.0, "RPBE": 0.0}}}, "series": ["The resistivity of F between the sites in conductors for wiring", "The resistivity of foreign atoms between the sites of Ru2Al3", "The resistivity of F in place of an atom in conductors for wiring", "The resistivity of foreign atoms on the Al site 2a of Ru2Al3", "The resistivity of foreign atoms on the Al site 4e of Ru2Al3", "The resistivity of foreign atoms on the Ru site of Ru2Al3", "The resistivity of F paired with a vacancy or a displaced atom in conductors for wiring"], "structures, in r²SCAN": {"crystal": {"primitive vectors, Å": [[0.0, -3.0769, 0.0], [-3.0769, 0.0, 0.0], [1.5385, -1.5385, -7.1445]], "atoms, Å": ["Al 0 0 0", "Al 0 -3.0769 -2.7707", "Al -1.5385 -1.5385 -4.3738", "Ru 0 -3.0769 -5.6326", "Ru -1.5385 -1.5385 -1.5119"], "supercell, in primitive vectors": [[-1, 1, 2], [4, 3, -1], [-3, 3, -1]]}, "F between the sites": {"place in the crystal, Å": [0.0, -0.338, -3.99], "nearest atoms, from there": ["F 0 0 0", "Al 0 0.358 1.674", "Al -1.59 -1.268 -0.416", "Al 1.59 -1.268 -0.416", "Ru 0 0.397 -2.076", "Al 1.592 1.935 -0.431", "Al -1.592 1.935 -0.431", "Al 0 -2.735 1.257", "Ru 0 -2.718 -1.671", "Ru -1.57 -1.24 2.565", "Ru 1.57 -1.24 2.565", "Al -3.042 0.332 1.231", "Al 3.042 0.332 1.231", "Ru -3.04 0.337 -1.644", "Ru 3.04 0.337 -1.644", "Ru 1.57 1.906 2.537", "Ru -1.57 1.906 2.537", "Al 0 3.38 1.223", "Ru 0 3.396 -1.64", "Al 1.597 -1.256 -3.207", "Al -1.597 -1.256 -3.207", "Al -1.604 1.949 -3.219", "Al 1.604 1.949 -3.219", "Al 0 0.333 4.16", "Al -3.088 -2.756 1.242", "Al 3.088 -2.756 1.242"]}, "F bound to a vacancy on the Al site 2a": {"place in the crystal, Å": [0.0, 0.0, 0.0], "nearest atoms, from there": ["F 0 1.44 0", "Ru -1.557 -1.533 1.507", "Ru -1.557 -1.533 -1.507", "Ru 1.557 -1.533 -1.507", "Ru 1.557 -1.533 1.507", "Ru 1.586 1.521 1.592", "Ru 1.586 1.521 -1.592", "Ru -1.586 1.521 1.592", "Ru -1.586 1.521 -1.592", "Al 0 -0.066 -2.759", "Al 0 -0.066 2.759", "Al 0 -3.043 0", "Al -3.108 -0.032 0", "Al 3.108 -0.032 0", "Al 0 3.335 0", "Al 0 -3.068 2.757", "Al 0 -3.068 -2.757", "Al -3.102 -0.021 -2.787", "Al -3.102 -0.021 2.787", "Al 3.102 -0.021 2.787", "Al 3.102 -0.021 -2.787", "Al 0 3.114 -2.806", "Al 0 3.114 2.806", "Al 3.089 -3.082 0", "Al -3.089 -3.082 0", "Al -3.107 3.101 0", "Al 3.107 3.101 0"]}, "F bound to a vacancy on the Al site 4e": {"place in the crystal, Å": [0.0, -3.077, -2.771], "nearest atoms, from there": ["F 0 0.336 -0.872", "Ru 1.531 -1.525 1.258", "Ru -1.531 -1.525 1.258", "Ru -1.521 1.533 1.276", "Ru 1.521 1.533 1.276", "Al -1.499 1.513 -1.556", "Al 1.499 1.513 -1.556", "Al 1.533 -1.541 -1.572", "Al -1.533 -1.541 -1.572", "Al 0 -0.013 2.732", "Ru 0 -0.016 -3.058", "Al 0 -3.069 0.015", "Al -3.082 -0.002 0.019", "Al 3.082 -0.002 0.019", "Al 0 3.125 0.037", "Al 0 -3.081 2.771", "Al 3.087 -0.002 2.775", "Al -3.087 -0.002 2.775", "Ru -3.042 0.001 -2.835", "Ru 3.042 0.001 -2.835", "Al 0 3.098 2.784", "Ru 0 -3.058 -2.841", "Ru 0 3.053 -2.849", "Al -3.063 3.069 0.01", "Al 3.063 3.069 0.01", "Al 3.076 -3.075 0.011", "Al -3.076 -3.075 0.011"]}, "F bound to a vacancy on the Ru site": {"place in the crystal, Å": [0.0, -3.077, -5.633], "nearest atoms, from there": ["F 0 0 1.301", "Al 1.576 -1.576 1.228", "Al -1.576 -1.576 1.228", "Al -1.576 1.576 1.228", "Al 1.576 1.576 1.228", "Al 1.573 1.573 -1.526", "Al 1.573 -1.573 -1.526", "Al -1.573 -1.573 -1.526", "Al -1.573 1.573 -1.526", "Ru 0 0 -3.004", "Ru 0 -3.082 -0.013", "Ru -3.082 0 -0.013", "Ru 3.082 0 -0.013", "Ru 0 3.082 -0.013", "Al 0 0 3.113", "Al 0 -3.054 2.845", "Al -3.054 0 2.845", "Al 3.054 0 2.845", "Al 0 3.054 2.845", "Ru 0 -3.067 -3.005", "Ru -3.067 0 -3.005", "Ru 3.067 0 -3.005", "Ru 0 3.067 -3.005", "Ru 3.088 -3.088 -0.013", "Ru -3.088 3.088 -0.013", "Ru -3.088 -3.088 -0.013", "Ru 3.088 3.088 -0.013"]}, "F at a vacancy of Ru, near Ru on the Al site 2a": {"place of the site that lost its atom, Å": [0.0, 0.0, 0.0], "nearest atoms, from there": ["Ru 0.05 -0.05 0.048", "Ru -1.508 1.508 -1.48", "Ru 1.537 -1.537 -1.51", "Ru -1.558 -1.526 1.502", "Ru 1.526 1.558 1.502", "Ru -1.541 -1.544 -1.516", "Ru 1.544 1.541 -1.516", "Ru -1.554 1.554 1.512", "Al -0.02 0.02 2.723", "Al 0 0 -2.783", "Al -0.008 -3.057 0.004", "Al 3.057 0.008 0.004", "Al -3.095 0.008 -0.003", "Al -0.008 3.095 -0.003", "F 1.535 -1.535 2.821", "Al -0.038 -3.114 2.738", "Al -3.081 0.002 -2.776", "Al 3.114 0.038 2.738", "Al -0.002 3.081 -2.776", "Al -0.009 -3.093 -2.781", "Al 3.093 0.009 -2.781", "Al -3.096 0.007 2.783", "Al -0.007 3.096 2.783", "Al -3.077 3.077 0.003", "Al -3.089 -3.083 -0.006", "Al 3.083 3.089 -0.006", "Al 3.096 -3.096 -0.005", "Ru 1.536 -4.625 1.502", "Ru 4.625 -1.536 1.502", "Al 1.542 -1.542 4.629", "Al 3.112 -3.112 2.733"]}}, "run_times": ["r²SCAN relaxation of the perfect crystal in our DFT code (5 atoms): 13 s on 8 vCPUs (AMD EPYC).", "r²SCAN relaxations from several starts, without symmetry, in our DFT code, 5 runs (80 to 81 atoms): 506 to 1,957 s each on 16 vCPUs (AMD EPYC, Intel Xeon, Intel Xeon 6975P-C).", "r²SCAN search for lower electronic states in our DFT code, 5 runs (80 to 81 atoms): 430 to 1,776 s each on 16 vCPUs (AMD EPYC 9R45, Intel Xeon, Intel Xeon 6975P-C, Intel Xeon Platinum 8488C).", "PBEsol stresses of the perfect crystal, for its volume, in our DFT code (5 atoms): 23 s on 8 vCPUs (AMD EPYC).", "PBEsol search for lower electronic states in our DFT code, in which at least one calculation stopped for want of memory: 578 s on 16 vCPUs (Intel Xeon).", "PBEsol search for lower electronic states in our DFT code (81 atoms): 21 s on one H100.", "RPBE stresses of the perfect crystal, for its volume, in our DFT code (5 atoms): 24 s on 8 vCPUs (AMD EPYC).", "RPBE search for lower electronic states in our DFT code, in which at least one calculation stopped for want of memory: 624 s on 16 vCPUs (AMD EPYC 9755).", "RPBE search for lower electronic states in our DFT code (81 atoms): 23 s on one H100.", "r²SCAN relaxation in our DFT code, 4 runs (245 to 246 atoms): 406 to 1,421 s each on 16 vCPUs (Intel Xeon, Intel Xeon 6975P-C).", "r²SCAN residual resistivity in our DFT code, 12 runs (80 to 246 atoms): 111 to 1,559 s each on 16 vCPUs (AMD EPYC, Intel Xeon, Intel Xeon 6975P-C).", "PBEsol residual resistivity in our DFT code, in which at least one calculation stopped for want of memory, 2 runs: 109 to 363 s each on 16 vCPUs (Intel Xeon, Intel Xeon 6975P-C).", "PBEsol residual resistivity in our DFT code, 2 runs (245 to 246 atoms): 26 to 47 s each on one H100.", "RPBE residual resistivity in our DFT code, 4 runs (245 to 246 atoms): 634 to 1,056 s each on 16 vCPUs (AMD EPYC 9755, Intel Xeon, Intel Xeon 6975P-C, Intel Xeon Platinum 8488C).", "LAK stresses of the perfect crystal, for its volume, in our DFT code (5 atoms): 39 s on 8 vCPUs (AMD EPYC).", "LAK residual resistivity in our DFT code, 4 runs (245 to 246 atoms): 746 to 1,403 s each on 16 vCPUs (AMD EPYC 9755, Intel Xeon, Intel Xeon 6975P-C, Intel Xeon Platinum 8488C).", "r²SCAN single point on the perfect supercell in our DFT code, 2 runs (80 to 245 atoms): 13 to 44 s each on 16 vCPUs (AMD EPYC).", "PBEsol single point on the perfect supercell in our DFT code (245 atoms): 29 s on 16 vCPUs (AMD EPYC).", "RPBE single point on the perfect supercell in our DFT code (245 atoms): 34 s on 16 vCPUs (AMD EPYC).", "r²SCAN stresses of the perfect crystal, for its volume, in our DFT code (5 atoms): 41 s on 8 vCPUs (AMD EPYC).", "PBEsol search for lower electronic states in our DFT code, 4 runs (80 atoms): 329 to 628 s each on 16 vCPUs (AMD EPYC 9755, Intel Xeon, Intel Xeon Platinum 8375C).", "RPBE search for lower electronic states in our DFT code, 4 runs (80 atoms): 306 to 438 s each on 16 vCPUs (AMD EPYC, Intel Xeon, Intel Xeon 6975P-C).", "PBEsol residual resistivity in our DFT code, 3 runs (245 atoms): 436 to 1,119 s each on 16 vCPUs (Intel Xeon).", "r²SCAN relaxation in our DFT code, in which at least one calculation stopped for want of memory: 302 s on 16 vCPUs (AMD EPYC).", "r²SCAN relaxation in our DFT code (245 atoms): 58 s on one H100.", "r²SCAN residual resistivity in our DFT code, in which at least one calculation stopped for want of memory: 169 s on 16 vCPUs (AMD EPYC).", "r²SCAN residual resistivity in our DFT code (245 atoms): 61 s on one H100.", "RPBE residual resistivity in our DFT code, in which at least one calculation stopped for want of memory: 138 s on 16 vCPUs (Intel Xeon).", "RPBE residual resistivity in our DFT code (245 atoms): 57 s on one H100."]}